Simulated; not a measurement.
{"formula": "Yb(NO3)3", "space_group": "P2_1/c", "property": "effective masses", "method": {"name": "r²SCAN+rVV10 without spin–orbit coupling or phonons, as the bare bands' conductivity masses, averaged over each edge's carriers at 300 K", "program": "The DFT code and BoltzTraP2 26.3.1"}, "notes": ["The layers lie in the bc plane.", "A carrier's mass is the harmonic mean over directions.", "The distance to the next band is the least at one k-point, among the states within 0.1 eV of the edge.", "Spin–orbit coupling on its heavy atoms can change the masses markedly.", "The moments are held in their order, which a real crystal may have lost at 300 K. Another order, even of nearly the same energy, can halve or double a heavy mass.", "Values are capped at 50 mₑ. A heavier mass is only rough, and the interpolation's noise can make it far too light.", "Coordinates of k are in the reciprocal axes of the conventional cell.", "The remaining notes are on the crystal's structure and ground state.", "r²SCAN binds trivalent Yb too weakly, by about 0.6 eV for each Yb atom beyond its usual error, and divalent YbCl₂ by 0.4, in our tests against measurement. It also puts Yb's filled 4f levels too high, which narrows the gap of a compound of divalent Yb or closes it.", "Beside the open 4f shell of trivalent Ce, Eu or Yb, the gap in r²SCAN+rVV10 usually opens at the 4f levels, and was 4 to 8 times too narrow in our tests on five oxides.", "r²SCAN+rVV10 can choose the wrong magnetic order, or give one to a crystal that really has none."], "caution": "Some of these results are doubtful; see the notes after them.", "values": {"electron_mass_mₑ": "over 50", "electron_masses_by_direction_mₑ": {"along b": "over 50", "along c": "over 50", "normal to the bc plane": "over 50"}, "electron_mass_within_layers_mₑ": "over 50", "electron_density_of_states_mass_mₑ": 26, "effective_density_of_conduction_states_at_300_K_per_cm3": 3.4e+21, "conduction_bottom_at": "near k = (0.04, 0.35, −0.5)", "distance_to_the_next_conduction_band_of_its_spin_eV": 0.0, "hole_mass_mₑ": 7.8, "hole_masses_by_direction_mₑ": {"along b": 2.6, "at 5° from the normal to the ab plane": "over 50", "at 5° from a": "over 50"}, "hole_mass_within_layers_mₑ": 5.2, "hole_density_of_states_mass_mₑ": 11, "effective_density_of_valence_states_at_300_K_per_cm3": 8.8e+20, "valence_top_at": "zone-boundary point k = (0.5, 0, −0.5)", "distance_to_the_next_valence_band_of_its_spin_eV": 0.01}, "structure": {"cell": {"a": 10.839, "b": 6.037, "c": 9.484, "beta": 93.08}, "sites": [["Yb", "4e", 0.2375, 0.1818, 0.211], ["N", "4e", 0.0089, 0.1137, 0.671], ["N", "4e", 0.2882, 0.731, 0.1955], ["N", "4e", 0.3826, 0.2143, 0.9692], ["O", "4e", 0.048, 0.2467, 0.5821], ["O", "4e", 0.0815, 0.0672, 0.7755], ["O", "4e", 0.0956, 0.5338, 0.8436], ["O", "4e", 0.2194, 0.6765, 0.6021], ["O", "4e", 0.2636, 0.2332, 0.9565], ["O", "4e", 0.3151, 0.5316, 0.187], ["O", "4e", 0.3311, 0.6543, 0.7962], ["O", "4e", 0.4269, 0.1526, 0.0857], ["O", "4e", 0.4419, 0.2408, 0.3669]], "relaxed_in": "r²SCAN+rVV10", "starting_structure": "a calculated one from the Materials Project"}, "ground_state": {"method": "r²SCAN+rVV10", "program": "dft", "energy_above_hull_meV_per_atom": 0, "magnetic_order": "antiferromagnetic", "kind_of_order_is_decided_in_this_method": false}, "notes_on_the_results": {"notes": ["Electrons, whose edge lies at a point near k = (0.04, 0.35, −0.5): 97 mₑ along b, 98 along c and 2000 normal to the bc plane, with a harmonic mean of 140. Within the layers the mass runs from 97 mₑ along b to 98 along c, with a harmonic mean of 98. Their density-of-states mass, with all bands and valleys, is 26.3 mₑ. At the edge's own wavevector, the next band of its spin lies 0.01 eV higher. Among the states within 0.1 eV of the edge, that vertical distance falls to zero.", "Holes, whose edge lies at the zone-boundary point k = (0.5, 0, −0.5): 2.64 mₑ along b, 220 at 5° from the normal to the ab plane and 430 at 5° from a, with a harmonic mean of 7.78. Within the layers the mass runs from 2.64 mₑ along b to 220 along c, with a harmonic mean of 5.22, or 5.02 with the heavier counted as 50. Their density-of-states mass, with all bands and valleys, is 10.7 mₑ. At the edge's own wavevector, the next band of its spin lies 0.02 eV lower. Among the states within 0.1 eV of the edge, that vertical distance falls to about 0.01 eV.", "HSE06 puts the conduction bottom at zone-boundary point k = (0.5, 0.5, −0.5), so the electrons' masses may differ from these.", "HSE06 puts the valence top at Γ, so the holes' masses may differ from these.", "The gap of these bands, 0.69 eV, is well under HSE06's, 4.10, so their edges may be other states than the real ones, or have other shapes.", "The remaining notes are on the crystal's structure and ground state.", "The magnetic order is undecided, since the lowest states are too close to rank with confidence.", "The gap depends on the order: in r²SCAN+rVV10 and on the same k-points, another state, with a net moment of 0.5 μB per formula unit, has a gap that is 0.05 eV narrower."], "on_the_method": {"known_error": "We have no test on magnets or on bands as narrow as its electrons' and holes', whose masses depend strongly on the functional, and whose real carriers often hop as small polarons."}}, "run_times": {"this_property": ["r²SCAN+rVV10 single point with band energies, 7 runs (52 atoms, 72 k-points, spin-polarised): from 1.8 min (bands at 1 k-point) to 6.5 min (bands at 160 k-points) on 16 vCPUs, summing to 34 min.", "BoltzTraP2, band interpolation and Boltzmann transport (52 atoms, 24 bands, 168 irreducible k-points): 4 s on 4 vCPUs (AMD EPYC).", "Together these used 9.1 vCPU-hours."]}}